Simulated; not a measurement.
{"material": "Fm-3m NiSi₂(111) on P4/nmm CuMnAs(100)", "family": "joints between two conductors", "design": {"substrate": "CuMnAs", "film": "NiSi2", "fit": 1}, "method": "One abrupt interface between two stoichiometric slabs in vacuum, at 0 K, with the film strained to the substrate. Indices are on the axes of each space group's standard setting. Each crystal was relaxed beforehand in r²SCAN+rVV10 in VASP. The learned potential PET-MAD ranked its faces and endings, and with D3 chose the arrangement, and but for magnetic metals and some other magnets set the film's thinning and inner displacements and each slab's far face, which DFT holds as they are. r²SCAN+rVV10 in our DFT code (PAW, 480 eV, dipole correction) relaxed up to 6 Å on each side of the interface, and the same atoms of each slab alone, for up to three pairs of endings. The values are those of the pair with the highest work of separation less the cost of its two cuts, which is the potential's less what the bare slabs gain in DFT.", "check_against_measurements": {"summary": "The works were compared with published values for 30 pairs. The 6 pairs of solid elements, whose values rest on estimated surface energies, were 0.27 J/m² off (root mean square), but the 24 of a metal on a carbide, nitride or boride, mostly measured as liquid drops and then raised by 28% (the median by which the solid metals' calculated surface energies exceed their liquids' measured surface tensions), were 1.3 J/m² too high on average, and their differences hardly beat predicting none (1.15 against 1.26 J/m²). The work functions of 41 faces, nearly all of elements, were 0.31 eV off, and 0.11 eV too low on average. Works between other compounds, and the distance, are unchecked. About a fifth of the library was added after this comparison: most of its magnets, ordered alloys and semimetals, every crystal of over 24 atoms, and those with Pr, Nd or a noble gas.", "properties": {"work of separation": {"bar": "missed, with an error in a change of 1.18 J/m², against a bar of 0.45 and 1.44 for predicting no change", "least_change_taken_as_resolved": "1.45 J/m²"}, "contact potential": {"bar": "missed, with an error in a change of 0.41 eV, against a bar of 0.30 and 0.82 for predicting no change", "least_change_taken_as_resolved": "0.45 eV"}}}, "warnings": ["r²SCAN often makes a magnetic metal's moments too large, as it may CuMnAs's.", "Nothing tests how far the two crystals would react in time, or whether this interface could be grown. Other faces, endings or oxygen contents can give very different values."], "substrate": {"formula": "CuMnAs", "space_group": "P4/nmm", "lattice_lengths_A": [3.777, 3.777, 6.269], "face": "(100)", "cells_in_the_ending": 1, "outer_planes_before_relaxing": "CuMnAs, CuMnAs at 1.9 Å", "on_the_relaxed_bare_face": "each element's outermost atom lies at a depth of 0.0 Å for As, 0.3 Å for Cu and 0.4 Å for Mn", "space_group_note": "The group is that without the spins. The cell was relaxed in a magnetic order of lower symmetry.", "bare_work_function_eV": 4.25}, "film": {"formula": "NiSi2", "space_group": "Fm-3m", "lattice_lengths_A": [5.375, 5.375, 5.375], "face": "(111)", "cells_in_the_ending": 1, "outer_planes_before_relaxing": "Si, Ni at 0.8 Å, Si at 1.6 Å", "on_the_relaxed_bare_face": "each element's outermost atom lies at a depth of 0.0 Å for Si and 0.8 Å for Ni", "note": "The lattice lengths are the unstrained crystal's, and the bare levels the strained film's.", "bare_work_function_eV": 4.52}, "fit": "2 cells of NiSi₂(111) on 1 of CuMnAs(100), with [10-1] along [010], in 23.7 Å² and 45 atoms; the film is strained by −0.6% and −4.8% in the plane and +2.3% along its normal", "values": {"work_of_separation_J_per_m2": 2.13, "shortest_distance_across_A": 2.48, "contact_potential_eV": 0.27}, "standard_errors": {}, "definitions": {"work_of_separation_J_per_m2": "The energy to part the interface into two relaxed slabs, with the film still strained.", "shortest_distance_across_A": "The shortest distance between an atom of the substrate and one of the film.", "contact_potential_eV": "The film's work function less the substrate's, on the bare faces that join."}, "search": ["the learned potential PET-MAD, with D3's dispersion, relaxed 32 placings, and has a work of separation of 3.11 J/m² for this one", "CuMnAs ends, before relaxing and in one cell of its face, in CuMnAs, CuMnAs at 1.9 Å", "NiSi₂ ends, before relaxing and in one cell of its face, in Si, Ni at 0.8 Å, Si at 1.6 Å", "the potential has no spin, and was given Ti in place of Mn", "in the search, magnetic CuMnAs kept its bulk's structure throughout"], "other_endings": [], "bonding": "shortest distance across 2.48 Å (Si–Cu, the film's atom first); contacts within 1.17 times their covalent radii and 0.7 Å of both atoms' shortest: Si–Cu 8.4 per nm² at 2.48 Å, Si–Mn 12.7 per nm² at 2.58–2.74 Å, Ni–Cu 4.2 per nm² at 2.60 Å, Ni–Mn 4.2 per nm² at 2.62 Å", "magnetism": ["bulk CuMnAs is antiferromagnetic, with 4.0 µB on Mn, which came lowest from 8 collinear starts in VASP's r²SCAN before it was relaxed, by 18 meV for each magnetic atom; longer and non-collinear orders weren't tried, and the real crystal's may differ", "in our DFT code's spheres, which differ from VASP's, its magnetic atoms nearest the interface have 3.5 µB on Mn, against 4.1 µB on Mn at the bare face; inside the slab they have 3.9 µB on Mn", "CuMnAs's cells are counted as magnetic ones, and its slab's moments needn't cancel", "with spins started as in the bulk, the joined cell has −4.1 µB, and its parts −4.9"], "moments_of_the_structures_atoms_bohr_magnetons": [-4.1, -0.0, -0.04, 3.88, -0.0, -0.0, -3.91, -0.0, -0.01, 3.91, -0.0, -0.01, -3.94, 0.0, -0.01, 3.75, -0.0, 0.0, -3.54, -0.02, -0.04, 0.0, -0.0, 0.0, 0.0, 0.0, -0.0, -0.0, 0.01, 0.01, -0.01, 0.03, 0.07, -0.0, -0.0, -0.0, 0.0, 0.0, 0.0, 0.0, 0.01, 0.0, 0.0, 0.01, 0.04], "structure": {"cell_A": [[3.777, 0.0, 0.0], [0.0, 6.269, 0.0], [0.0, 0.0, 38.4]], "symbols": "Mn Cu As Mn Cu As Mn Cu As Mn Cu As Mn Cu As Mn Cu As Mn Cu As Si Ni Si Si Ni Si Si Ni Si Si Ni Si Si Ni Si Si Ni Si Si Ni Si Si Ni Si", "substrate_atoms": 21, "positions_from_the_learned_potential_A": [[0.0, 2.13, 7.08], [1.89, 0.0, 7.08], [0.0, 4.61, 7.08], [1.89, 4.14, 8.97], [0.0, 0.0, 8.97], [1.89, 1.66, 8.97], [0.0, 2.13, 10.86], [1.89, 0.0, 10.86], [0.0, 4.61, 10.86], [1.89, 4.14, 12.75], [0.0, 0.0, 12.75], [1.89, 1.66, 12.75], [0.0, 2.13, 14.64], [1.89, 0.0, 14.64], [0.0, 4.61, 14.64], [1.89, 4.14, 16.52], [0.0, 0.0, 16.52], [1.89, 1.66, 16.52], [0.0, 2.13, 18.41], [1.89, 0.0, 18.41], [0.0, 4.61, 18.41], [0.0, 4.34, 31.32], [0.0, 2.23, 30.52], [1.89, 3.24, 29.74], [0.01, 2.24, 28.22], [1.89, 3.26, 27.37], [0.01, 4.27, 26.57], [1.89, 3.27, 25.05], [0.0, 4.28, 24.24], [0.0, 2.16, 23.43], [0.0, 4.31, 21.86], [3.77, 2.16, 21.18], [1.88, 3.1, 20.2], [1.89, 1.21, 31.32], [1.89, 5.36, 30.52], [0.0, 0.11, 29.74], [1.89, 5.37, 28.22], [0.01, 0.12, 27.37], [1.89, 1.14, 26.57], [0.0, 0.12, 25.05], [1.89, 1.14, 24.27], [1.89, 5.3, 23.4], [1.89, 1.14, 21.91], [1.89, 5.3, 21.14], [0.0, 0.11, 20.16]], "relaxed_positions_A": [[0.0, 2.13, 7.08], [1.89, 0.0, 7.08], [0.0, 4.61, 7.08], [1.89, 4.14, 8.97], [0.0, 0.0, 8.97], [1.89, 1.66, 8.97], [0.0, 2.13, 10.86], [1.89, 0.0, 10.86], [0.0, 4.61, 10.86], [1.89, 4.14, 12.75], [0.0, 0.0, 12.75], [1.89, 1.66, 12.75], [0.0, 2.12, 14.68], [1.89, 0.02, 14.66], [-0.0, 4.6, 14.58], [1.89, 4.1, 16.43], [-0.0, 0.04, 16.46], [1.89, 1.61, 16.66], [-0.0, 2.09, 18.55], [1.89, -0.16, 18.58], [-0.0, 4.51, 18.1], [-0.0, 4.41, 31.31], [-0.0, 2.3, 30.51], [1.88, 3.32, 29.74], [-0.0, 2.31, 28.21], [1.89, 3.33, 27.37], [-0.0, 4.35, 26.56], [1.89, 3.31, 25.03], [-0.0, 4.33, 24.22], [-0.0, 2.2, 23.41], [-0.0, 4.31, 21.82], [3.78, 2.15, 21.17], [1.89, 3.12, 20.24], [1.89, 1.28, 31.31], [1.88, 5.43, 30.51], [-0.0, 0.18, 29.74], [1.89, 5.45, 28.21], [-0.0, 0.2, 27.37], [1.89, 1.21, 26.56], [-0.0, 0.17, 25.05], [1.89, 1.18, 24.26], [1.89, 5.34, 23.35], [1.89, 1.15, 21.91], [1.89, 5.31, 21.05], [-0.0, 0.08, 20.16]], "largest_force_eV_per_A": 0.064}, "run_times": ["structure search with the learned potential PET-MAD and D3 (45 atoms): 82 s on 16 vCPUs (AMD EPYC).", "r²SCAN+rVV10 relaxation of a slab in our DFT code, 3 runs (21 to 45 atoms): 59 to 338 s each on 16 vCPUs (Intel Xeon).", "r²SCAN+rVV10 single point of a slab in our DFT code, 3 runs (21 to 45 atoms): 41 to 180 s each on 16 vCPUs (Intel Xeon)."]}